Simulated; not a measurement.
{"material": "amorphous Si₅₅Al₄₅ oxynitride with 38% N", "nominal_atomic_percent": {"Al": 18.06, "N": 22.75, "O": 37.12, "Si": 22.07}, "how_its_cells_were_made": "The learned potential PET-MAD-S 1.6 cooled 6 melts of about 100 atoms (starting temperature 3800 to 4300 K) at 83 to 95 K/ps, with its pressure corrected to DFT's, to 45% of their starting temperature, and then to 300 K in a few ps. VASP, in r²SCAN+rVV10 without spin, then relaxed each glass's atoms and volume at 0 K. Springs kept the hot anions from pairing. So fast a quench leaves more disorder than a real glass has, and the composition may really crystallise or unmix.", "cells": 6, "density": {"method": "The volume that VASP's r²SCAN+rVV10 gave after the learned potential's quench.", "known_error": "It was 4% from the measured density (root mean square) in 45 oxide glasses and dense films.", "g_per_cm3": 2.93}, "thermal_conductivity": {"method": "Calculated by the harmonic theory of Allen and Feldman, in r²SCAN+rVV10 without spin, by our plane-wave PAW DFT code. That relaxed each cell's atoms again at its volume, to 0.003 eV/Å, and found its force constants by perturbation theory, at 500 eV and Γ. They were interpolated to 4×4×4 wavevectors, with the long-ranged forces of the Born charges. A mode's diffusivity sums its couplings to the others by the heat flux, and we gave that sum's delta function a Gaussian's standard deviation of 1.6 to 1.7 meV, which is four spacings of the lower half of the modes. The modes have Bose–Einstein statistics, and the structure is frozen at every temperature. Anharmonicity, the long free paths of sound waves, any electrons' heat and a film's interfaces are left out.", "known_error": "It usually reads low, and it failed its check on films. For about 55 bulk oxide glasses at room temperature, it gave a median 0.8 of the measured value, and 0.65 to 1.1 for eight in ten. About a quarter of those were measured as diffusivities, which we multiplied by our own heat capacities. For 19 oxide and nitride films the median was 0.8 too, but that range was 0.5 to 1.6, and it predicted the changes between one laboratory's films no better than assuming none. In–Zn and In–Ga–Zn oxides read 0.45 to 0.75, and no oxide of Hf or Zr could be checked. Other temperatures are nearly unchecked, and the cold values can be much lower still, as Si₃N₄'s was at 100 K.", "numerical_tests": "In tests on three to fourteen oxide cells each, other k-points, a higher cutoff or HSE06 moved the value at 300 K by under 2%. Twice the atoms moved Al₂O₃'s by 2%, and SiO₂'s by −1 ± 8%. VASP's force constants, with our own sum, agreed within 3% in two cells.", "cautions": ["Some of these results are doubtful; see the notes after them."], "at_300_k_w_per_m_k": 1.26, "its_standard_error_over_the_cells": 0.01, "by_cell_at_300_k_w_per_m_k": {"1": 1.29, "2": 1.27, "3": 1.22, "4": 1.31, "5": 1.23, "6": 1.27}, "thermal_diffusivity_at_300_k_mm2_per_s": 0.584, "by_temperature_w_per_m_k": {"100 K": 0.499, "150 K": 0.779, "200 K": 0.99, "250 K": 1.15, "300 K": 1.26, "400 K": 1.42, "500 K": 1.51, "600 K": 1.57}, "notes_on_the_results": {"cautions": ["In cells 2, 3, 4 and 6, halving or doubling the Gaussian changes the value at 100 K by 10 to 11%."]}}, "minimum_thermal_conductivity": {"method": "Cahill and Pohl's formula, for comparison, with the speeds of sound from Voigt's averages of VASP's r²SCAN+rVV10 elastic constants. For those a learned potential proposed how the ions follow a strain.", "known_error": "For about 75 oxides and nitrides, the value at 300 K was a median 1.0 times the measured one, and 0.7 to 1.6 for eight in ten. Such cells' Young's moduli average about a fifth under the measured ones, so the speeds are probably a tenth low.", "longitudinal_and_transverse_speeds_km_per_s": [8.03, 4.66], "at_300_k_w_per_m_k": 1.4, "at_high_temperature_w_per_m_k": 1.9}, "thermodynamics": {"method": "Our harmonic sums over the same r²SCAN+rVV10 modes of our DFT code, at constant volume.", "known_error": "They weren't checked against measurements. They leave out anharmonicity, expansion, the glass transition and the configurational entropy.", "heat_capacity_j_per_g_k": {"100 K": 0.209, "150 K": 0.37, "200 K": 0.515, "250 K": 0.637, "300 K": 0.739, "400 K": 0.887, "500 K": 0.984, "600 K": 1.05}, "vibrational_entropy_at_300_k_j_per_k_and_mole_of_atoms": 12.2, "zero_point_energy_mev_per_atom": 101.0}, "vibrations": {"method": "Our sums over the same harmonic r²SCAN+rVV10 modes and Allen–Feldman diffusivities of our DFT code, with the cells pooled. A participation ratio is 1 where all atoms share a mode's energy equally.", "known_error": "They weren't checked against measurements. In four cells of various glasses, VASP's wavenumbers agreed within about 5 cm⁻¹ (root mean square). So small a cell describes the lowest band poorly, and overstates a localised mode's participation ratio.", "columns": ["per cent of the modes", "their mean diffusivity in mm²/s", "per cent of the conductivity at 300 K", "their mean participation ratio at Γ", "per cent of the infrared intensity at Γ, by the Born charges of every cell"], "by_wavenumber_per_cm": {"0 to 100": [2.1, 1.508, 8.9, 0.29, 0.3], "100 to 200": [9.7, 0.824, 21.9, 0.46, 1.2], "200 to 300": [13.3, 0.703, 23.7, 0.48, 2.6], "300 to 400": [13.7, 0.599, 18.7, 0.48, 5.7], "400 to 500": [11.8, 0.478, 11.1, 0.46, 8.1], "500 to 600": [9.7, 0.41, 6.6, 0.41, 9.3], "600 to 700": [8.7, 0.322, 3.8, 0.36, 9.4], "700 to 800": [8.2, 0.254, 2.3, 0.29, 15.5], "800 to 900": [7.1, 0.23, 1.4, 0.21, 14.5], "900 to 1000": [6.3, 0.187, 0.8, 0.15, 14.7], "1000 to 1100": [5.5, 0.217, 0.6, 0.14, 12.9], "1100 to 1200": [3.5, 0.227, 0.3, 0.1, 5.1], "1200 to 1300": [0.4, 0.102, 0.0, 0.04, 0.7]}}, "dielectric_response": {"method": "Perturbation theory in r²SCAN+rVV10 by our DFT code, on a shifted 2×2×2 mesh, with the ions' part from the harmonic modes at Γ. One soft mode can dominate that part in a cell, so these are medians over every cell.", "known_error": "These weren't themselves checked against measurements. In 356 oxide cells both constants were a median 2% above those of a method in VASP, whose static constant erred by about 25% against measured oxides. That one was 1.6 to 1.8 times too high for five of nine films with much La or Zr, and only 0.4 to 0.6 of the four highest measured constants, those of Nb₂O₅, SrTa₂O₆, LaLuO₃ and a bismuth borate.", "electronic_dielectric_constant": 3.16, "static_dielectric_constant": 7.84, "mean_born_charges_e": {"Al": 2.77, "N": -2.21, "O": -1.9, "Si": 3.2}}, "run_times": ["r²SCAN+rVV10 relaxation, perturbation theory with a field and Allen–Feldman sums in our DFT code, 6 runs (97 to 102 atoms): 344 to 376 s each on 16 vCPUs (AMD EPYC, Intel Xeon)."]}